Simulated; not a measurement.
{"formula": "Sc4ZrAu5", "space_group": "Pmmm", "property": "orbital make-up of the electronic states", "method": {"name": "r²SCAN, with Löwdin's projections of the states", "program": "our DFT code", "known_error": "In our tests on 61 crystals, our DFT code and VASP agreed within 0.05 eV on a centre and 1 point on a share nine times in ten, but another choice of orbitals often changes a share by 10 to 60% of itself, and typically moves a centre by 0.1 eV, or by 0.3 for an early metal's d and 0.7 for a metal's p."}, "notes": ["Our DFT code projects the states on free atoms' orbitals, made orthogonal by Löwdin's method, and our own script averages over energy, so counts and shares are approximate.", "A shell's centre is the mean energy of the middle 80% of its filled states, over all its element's atoms, and its marks are the means around their 10% and 90% points. Its count includes its share of the bonds, so a formally empty shell has one too.", "Energies are from the Fermi level, and states are counted down to −12 eV, or −17 for Sc 3d and Zr 4d. A shell may have gaps between its marks, so its centre is a mean and needn't be a level. Weight in a distant band can pull a mark far out, and the centre too.", "Densities of states are of both spins, and are converged to about 5%, except beside narrow peaks and in dips. Those at the Fermi level are averaged over about 0.1 eV, so beside a steep edge they take in its tail.", "The rest of the states lies in shells that aren't named, such as most elements' outer s, or in no orbital, as between the atoms. Most metals' empty p shells aren't projected on, so their neighbours' counts and shares take in part of that weight.", "The d shell of Sc is wide enough to take in part of the neighbours' states, so its weight in the filled states and at the Fermi level can be too high.", "These states are calculated without spin–orbit coupling, which would split Au 5d.", "The remaining notes are on the crystal's structure and ground state.", "r²SCAN can give a metal moments that are too large, or that the real one lacks, and can choose the wrong order."], "caution": "The crystal's structure or ground state is in some doubt; see the notes after the results.", "structure": {"cell": {"a": 3.373, "b": 6.769, "c": 17.057}, "sites": [["Sc", "4u", 0, 0.2403, 0.2018], ["Sc", "4u", 0, 0.2536, 0.4007], ["Zr", "2m", 0, 0.2726, 0], ["Au", "1d", 0.5, 0, 0.5], ["Au", "1h", 0.5, 0.5, 0.5], ["Au", "2s", 0.5, 0, 0.0924], ["Au", "2s", 0.5, 0, 0.3084], ["Au", "2t", 0.5, 0.5, 0.1165], ["Au", "2t", 0.5, 0.5, 0.2959]], "relaxed_in": "r²SCAN", "starting_structure": "a calculated one from the Alexandria database"}, "values": {"filled_shells": {"Sc 3d": {"electrons_per_atom": 1.9, "centre_eV": -2.47, "lower_mark_eV": -5.9, "upper_mark_eV": -0.3}, "Zr 4d": {"electrons_per_atom": 3.1, "centre_eV": -2.17, "lower_mark_eV": -5.9, "upper_mark_eV": -0.3}, "Au 5d": {"electrons_per_atom": 9.6, "centre_eV": -5.22, "lower_mark_eV": -6.1, "upper_mark_eV": -4.1}}, "states_at_the_fermi_level_per_eV_per_atom": 0.56, "mean_states_per_eV_per_atom_in_ranges_from_the_fermi_level": {"−1.5 to 0 eV": 0.6, "−0.3 to 0 eV": 0.6, "0 to 0.3 eV": 0.66, "0 to 1.5 eV": 1.06}, "shares_at_the_fermi_level_percent": {"Sc 3d": 48, "Zr 4d": 17, "Au 5d": 8, "the rest": 27}, "states_at_the_fermi_level_per_eV_per_atom_of_its_element": {"Sc 3d": 0.68, "Zr 4d": 0.97, "Au 5d": 0.088}}, "ground_state": {"method": "r²SCAN", "program": "our DFT code", "energy_above_hull_meV_per_atom": 18, "magnetic_order": "ferromagnetic", "kind_of_order_is_decided_in_this_method": false}, "notes_on_the_results": {"notes": ["Within 1.5 eV of the Fermi level the density of states, per eV and atom and averaged over about 0.1 eV, is highest (1.40) at +0.70 eV. Within 1.5 eV of the Fermi level it is lowest (0.39) at the lower end of that range.", "The remaining notes are on the crystal's structure and ground state.", "The crystal's relaxation began in space group P4/mmm with 10 atoms in the primitive cell, and didn't keep that symmetry.", "The magnetic order is undecided, since the lowest states are too close to rank with confidence."]}, "run_times": {"this_property": ["Our DFT code, r²SCAN single point with density of states (40 atoms, 99 k-points, 380-point k-mesh for the density of states, spin-polarised): 8.5 min on 16 vCPUs (AMD EPYC)."]}}